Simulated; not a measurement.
{"formula": "WSeS", "space_group": "P-6m2", "property": "point defect", "of": {"defect": "W vacancy", "site": ["W", "1d", "1/3", "2/3", 0.5]}, "method": {"name": "HSE06 supercell at one k-point, with the atoms held where r²SCAN+rVV10 left them after a search in PBEsol, and corrected for its size", "program": "VASP 6.6.1, with our DFT code for the band gap and the permittivities, and pydefect 0.10.1 for the correction", "known_error": "This sort of defect wasn't checked systematically, but donors' levels deeper than 0.1 eV were 0.3 eV from measured ones on average, and anion vacancies' 0.5 eV."}, "notes": ["Charges from +2 to −4 were calculated, in a supercell of 54 atoms whose images lie 9.7 Å apart. There, at one mean-value k-point, away from Γ, VASP relaxed 41 defect structures with PBEsol, and then, with r²SCAN+rVV10, the best at each charge that the defect held. A relaxation stops, often at its first step in the second functional, once it is predicted to gain under 4 meV more in the first or 8 meV in the second, and that gain is counted. One that runs out of steps may have up to 50 meV left. The size correction (after Kumagai and Oba) uses a static permittivity of 6.0 to 14.1 by axis. Of two sites it is on the one that is lowest at a charge of −4, by 0.23 eV in PBEsol. Its other charges were started only there, and on another site its levels may differ.", "Each charge's spin was chosen at a k-point that splits degenerate levels, and in PBEsol unless another came close there, so a higher one may be the true one.", "The remaining notes are on the crystal's structure and ground state.", "With spin–orbit coupling a gap in r²SCAN+rVV10 is usually too narrow, so it needn't be nearer the real one than the gap without."], "caution": "Some of these results are doubtful; see the notes after them.", "values": {"host_band_gap_eV": 1.18, "stable_charges": [1, 0, -1], "further_charges_may_be_stable": true, "transition_levels": [{"charges": "+1/0", "above_valence_band_eV": 0.2, "below_conduction_band_eV": 0.97}, {"charges": "0/-1", "above_valence_band_eV": 0.86, "below_conduction_band_eV": 0.31}]}, "structure": {"cell": {"a": 3.232, "c": 12.826}, "sites": [["W", "1a", 0, 0, 0], ["W", "1d", "1/3", "2/3", 0.5], ["Se", "2g", 0, 0, 0.3682], ["S", "2h", "1/3", "2/3", 0.1203]], "relaxed_in": "r²SCAN+rVV10", "starting_structure": "a calculated one from the Alexandria database"}, "ground_state": {"method": "r²SCAN+rVV10", "program": "our DFT code", "energy_above_hull_meV_per_atom": 13, "magnetic_order": "none"}, "notes_on_the_results": {"notes": ["VASP then ran HSE06 on four of the defect's structures and on the perfect cell, with the atoms held. Those are the states that were stable in r²SCAN or might become so, and the hybrid hasn't tested any other charge. The valence-band top is the perfect cell's highest level, moved by r²SCAN's step from its k-point to the true top, and the gap of 1.2 eV is HSE06's by our DFT code. These values leave out spin–orbit coupling, which narrows the ground state's gap by 0.11 eV.", "A hybrid can put a charge's structures and spins in another order than r²SCAN+rVV10 does, and tends to favour bonds between anions. So any other one that r²SCAN+rVV10 had relaxed was to be repeated too, if by r²SCAN+rVV10's differences of energy it would come within 0.2 eV of being stable in HSE06, within 0.5 eV at a charge that HSE06 hadn't yet run, or within 0.8 eV where it has more such bonds than r²SCAN+rVV10's choice. That added three runs, at a charge of +1, 0 and −1. For the charge of +1, a state with three unpaired electrons lies 0.05 eV below the first one that HSE06 ran, and takes its place. r²SCAN+rVV10 had put it about as low as its own choice. One further state at a charge of +2 was left out, since r²SCAN+rVV10 holds its carriers only loosely. It may be stable all the same.", "As the Fermi level rises through the gap, the defect's charge goes from +1 to 0, then −1. (+1/0) lies 0.20 eV above the valence-band top and 0.97 eV below the conduction-band bottom. (0/−1) lies 0.86 eV above the valence-band top and 0.31 eV below the conduction-band bottom.", "Counting from the valence-band top, the study from r²SCAN+rVV10's energies, in the same gap, has (+1/0) at 0.17 eV; (0/−1) at 0.78 eV.", "At a charge of −1, with one unpaired electron and 83% of the atoms' spin on three Se and five W, its 6 nearest Se (at first 2.52 Å away) move by up to 0.1 Å outwards and 0.3 Å inwards. At a charge of 0, with two unpaired electrons and 67% of the atoms' spin on two W and two Se, its 6 nearest Se (at first 2.52 Å away) move by up to 0.2 Å outwards and 0.3 Å inwards. At a charge of +1, with three unpaired electrons, its 6 nearest Se (at first 2.52 Å away) move about 0.1 Å inwards.", "At a charge of −2 or above, the vacancy's holes can bond the anions around it in many ways. So further starting structures brought those anions together, or moved one towards the empty site. The most promising new structures, if any, were also relaxed in r²SCAN+rVV10, and count where it finds them clearly lower. A still lower one isn't ruled out. Not every starting structure settled in the search for a distortion that traps a hole at a charge of −2, so a lower state at a charge of −1 may have been missed.", "The remaining notes are on the crystal's structure and ground state.", "The crystal's relaxation began in space group P3m1 with 6 atoms in the primitive cell, and ended within 0.03 Å of the higher symmetry of space group P-6m2.", "At its size, the gap in r²SCAN+rVV10 is typically 20 to 40% too narrow, by our tests, and can be under half the real one."]}, "run_times": {"this_property": ["Our DFT code, r²SCAN single point, 2 runs (6 atoms): 5 s (98 k-points) and 6 s (432 k-points) on 4 vCPUs (AMD EPYC).", "Our DFT code, r²SCAN single point with band energies, 3 runs (6 atoms): from 6 s (243 k-points, bands at 4 k-points) to 14 s (300 k-points, bands at 124 k-points) on 4 vCPUs (AMD EPYC), summing to 28 s.", "Our DFT code, HSE06 single point with band energies (6 atoms, 243 k-points, bands at 1 k-point): 45 s on 16 vCPUs (AMD EPYC).", "Our DFT code, HSE06 single point (6 atoms, 243 k-points): 25 s on 16 vCPUs (AMD EPYC).", "Our DFT code, r²SCAN DFPT Γ-point phonons, permittivity and Born charges with their ground state (6 atoms, 300 k-points, further k-points of its own for the field's response): 20 s on 16 vCPUs (AMD EPYC).", "pydefect, finite-size charge corrections, 45 runs: 2 to 4 s each on 4 vCPUs, summing to 2.1 min.", "Its runs, timed or not, include those on the perfect crystal, and the semilocal search for the defect's structures."]}}